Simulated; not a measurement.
{"formula": "Y2MnSn2", "space_group": "C2/m", "property": "Bader charges", "method": {"name": "r²SCAN, with Bader's analysis of the density", "program": "our DFT code", "known_error": "In our tests on over 100 crystals, our DFT code's and VASP's mean charges of an element differed by 0.01 e in the median, and by about 0.3 e at most, in perchlorates, where our DFT code's match a calculation with all the electrons."}, "notes": ["Sites are numbered by element in the order of the structure's list, and are given only where an element's atoms differ by 0.05 e or more.", "A Bader charge is not an oxidation state: in a salt it's usually smaller, and in an alloy it also counts how the atoms share the space.", "Our own script averages the atoms' charges, and gives any maximum of the density on a bond between two like atoms of a non-metal or metalloid to those atoms.", "Electrons between the atoms, as in an electride, count as an atom's unless the density has a maximum there.", "The values leave out spin–orbit coupling.", "The remaining notes are on the crystal's structure and ground state.", "r²SCAN can give a metal moments that are too large, or that the real one lacks, and can choose the wrong order."], "values": {"mean_charges_e": {"Y": 1.55, "Mn": -0.04, "Sn": -1.53}, "charges_of_unlike_sites_e": {"Sn1": -1.38, "Sn2": -1.68}, "mean_basin_volumes_Å3": {"Y": 18.2, "Mn": 19.5, "Sn": 34.4}}, "structure": {"cell": {"a": 11.392, "b": 4.541, "c": 10.831, "beta": 116.95}, "sites": [["Y", "4i", 0.0026, 0, 0.1717], ["Y", "4i", 0.1834, 0, 0.6083], ["Mn", "4i", 0.2844, 0, 0.15], ["Sn", "4i", 0.3517, 0, 0.9302], ["Sn", "4i", 0.4706, 0, 0.6175]], "relaxed_in": "r²SCAN", "starting_structure": "a calculated one from the Alexandria database"}, "ground_state": {"method": "r²SCAN", "program": "our DFT code", "energy_above_hull_meV_per_atom": 0, "magnetic_order": "antiferromagnetic"}, "run_times": {"this_property": ["Our DFT code, r²SCAN single point with Bader charges (10 atoms, 450 k-points, spin-polarised): 1.7 min on 16 vCPUs (Intel Xeon)."]}}